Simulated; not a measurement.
{"formula": "Sr2Zn4Ga3Ge", "space_group": "P-4m2", "property": "orbital make-up of the electronic states", "method": {"name": "r²SCAN, with Löwdin's projections of the states", "program": "our DFT code", "known_error": "In our tests on 61 crystals, our DFT code and VASP agreed within 0.05 eV on a centre and 1 point on a share nine times in ten, but another choice of orbitals often changes a share by 10 to 60% of itself, and typically moves a centre by 0.1 eV, or by 0.3 for an early metal's d and 0.7 for a metal's p."}, "notes": ["Our DFT code projects the states on free atoms' orbitals, made orthogonal by Löwdin's method, and our own script averages over energy, so counts and shares are approximate.", "A shell's centre is the mean energy of the middle 80% of its filled states, over all its element's atoms, and its marks are the means around their 10% and 90% points. Its count includes its share of the bonds, so a formally empty shell has one too.", "In our tests against measurement (in arXiv:1505.05245 and arXiv:2007.11150), r²SCAN put the d states of Zn and Cd 1.6 to 3.2 eV too high.", "Energies are from the Fermi level, and states are counted down to −17 eV. A shell may have gaps between its marks, so its centre is a mean and needn't be a level. Weight in a distant band can pull a mark far out, and the centre too.", "Densities of states are of both spins, and are converged to about 5%, except beside narrow peaks and in dips. Those at the Fermi level are averaged over about 0.1 eV, so beside a steep edge they take in its tail.", "The rest of the states lies in shells that aren't named, such as most elements' outer s, or in no orbital, as between the atoms. Most metals' empty p shells aren't projected on, so their neighbours' counts and shares take in part of that weight.", "The empty d shell of Sr is projected on for the shares, and not for the counts.", "The d shell of Sr is wide enough to take in part of the neighbours' states, so its weight at the Fermi level can be too high."], "values": {"filled_shells": {"Zn 3d": {"electrons_per_atom": 9.9, "centre_eV": -7.46, "lower_mark_eV": -7.8, "upper_mark_eV": -7.1}, "Ga 4s": {"electrons_per_atom": 1.6, "centre_eV": -6.19, "lower_mark_eV": -8.7, "upper_mark_eV": -2.1}, "Ga 4p": {"electrons_per_atom": 3.1, "centre_eV": -2.34, "lower_mark_eV": -6.5, "upper_mark_eV": -0.4}, "Ge 4s": {"electrons_per_atom": 1.7, "centre_eV": -8.3, "lower_mark_eV": -10.5, "upper_mark_eV": -3.1}, "Ge 4p": {"electrons_per_atom": 3.4, "centre_eV": -2.96, "lower_mark_eV": -7.1, "upper_mark_eV": -0.7}}, "states_at_the_fermi_level_per_eV_per_atom": 0.36, "mean_states_per_eV_per_atom_in_ranges_from_the_fermi_level": {"−1.5 to 0 eV": 0.44, "−0.3 to 0 eV": 0.35, "0 to 0.3 eV": 0.33, "0 to 1.5 eV": 0.24}, "shares_at_the_fermi_level_percent": {"Ga 4p": 44, "Sr 4d": 22, "Ge 4p": 14, "Ga 4s": 5, "Zn 3d": 2, "Ge 4s": 2, "the rest": 12}, "states_at_the_fermi_level_per_eV_per_atom_of_its_element": {"Sr 4d": 0.39, "Zn 3d": 0.016, "Ga 4s": 0.064, "Ga 4p": 0.52, "Ge 4s": 0.058, "Ge 4p": 0.49}}, "structure": {"cell": {"a": 4.336, "c": 10.754}, "sites": [["Sr", "2g", 0, 0.5, 0.2493], ["Zn", "1a", 0, 0, 0], ["Zn", "1b", 0.5, 0.5, 0], ["Zn", "2g", 0, 0.5, 0.6348], ["Ga", "1c", 0.5, 0.5, 0.5], ["Ga", "2g", 0, 0.5, 0.8696], ["Ge", "1d", 0, 0, 0.5]], "relaxed_in": "r²SCAN", "starting_structure": "a calculated one from the Alexandria database"}, "ground_state": {"method": "r²SCAN", "program": "our DFT code", "energy_above_hull_meV_per_atom": 50, "magnetic_order": "none"}, "notes_on_the_results": {"notes": ["Within 1.5 eV of the Fermi level the density of states, per eV and atom and averaged over about 0.1 eV, is highest (0.56) at −1.10 eV. Within 1.5 eV of the Fermi level it is lowest (0.15) at +0.95 eV."]}, "run_times": {"this_property": ["Our DFT code, r²SCAN single point with density of states, 2 runs (10 atoms, 256 k-points, 1,350-point k-mesh for the density of states): 28 to 29 s each on 16 vCPUs (AMD EPYC).", "Of these, the runs added for the analysis of the shells (methods run: r²SCAN) used 7.5 vCPU-minutes.", "Of these, the runs added for the analysis of the Fermi level (methods run: r²SCAN) used 7.7 vCPU-minutes.", "A calculation may also rest on runs that weren't added for it."]}}